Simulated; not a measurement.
{"formula": "Cr3SiB4", "space_group": "Pmmm", "property": "orbital make-up of the electronic states", "method": {"name": "r²SCAN, with Löwdin's projections of the states", "program": "our DFT code", "known_error": "In our tests on 61 crystals, our DFT code and VASP agreed within 0.05 eV on a centre and 1 point on a share nine times in ten, but another choice of orbitals often changes a share by 10 to 60% of itself, and typically moves a centre by 0.1 eV, or by 0.3 for an early metal's d and 0.7 for a metal's p."}, "notes": ["Our DFT code projects the states on free atoms' orbitals, made orthogonal by Löwdin's method, and our own script averages over energy, so counts and shares are approximate.", "A shell's centre is the mean energy of the middle 80% of its filled states, over all its element's atoms, and its marks are the means around their 10% and 90% points. Its count includes its share of the bonds, so a formally empty shell has one too.", "Energies are from the Fermi level, and states are counted down to −17 eV. A shell may have gaps between its marks, so its centre is a mean and needn't be a level. Weight in a distant band can pull a mark far out, and the centre too.", "Densities of states are of both spins, and are converged to about 5%, except beside narrow peaks and in dips. Those at the Fermi level are averaged over about 0.1 eV, so beside a steep edge they take in its tail.", "The rest of the states lies in shells that aren't named, such as most elements' outer s, or in no orbital, as between the atoms. Most metals' empty p shells aren't projected on, so their neighbours' counts and shares take in part of that weight.", "The remaining notes are on the crystal's structure and ground state.", "r²SCAN puts the magnetic metals Cr, Fe and Co too low in energy beside many of their compounds, so one that has been made can seem unstable, most of all where that element is among its competing phases.", "r²SCAN can give a metal moments that are too large, or that the real one lacks, and can choose the wrong order."], "values": {"filled_shells": {"Cr 3d": {"electrons_per_atom": 5.3, "centre_eV": -2.86, "lower_mark_eV": -7.4, "upper_mark_eV": -0.6}, "Si 3p": {"electrons_per_atom": 2.6, "centre_eV": -5.65, "lower_mark_eV": -10.2, "upper_mark_eV": -2.4}, "B 2p": {"electrons_per_atom": 2.6, "centre_eV": -6.27, "lower_mark_eV": -11.1, "upper_mark_eV": -2.8}}, "states_at_the_fermi_level_per_eV_per_atom": 0.31, "mean_states_per_eV_per_atom_in_ranges_from_the_fermi_level": {"−1.5 to 0 eV": 0.55, "−0.3 to 0 eV": 0.35, "0 to 0.3 eV": 0.27, "0 to 1.5 eV": 0.59}, "shares_at_the_fermi_level_percent": {"Cr 3d": 86, "B 2p": 10, "Si 3p": 2, "the rest": 2}, "states_at_the_fermi_level_per_eV_per_atom_of_its_element": {"Cr 3d": 0.71, "Si 3p": 0.054, "B 2p": 0.062}}, "structure": {"cell": {"a": 2.947, "b": 2.927, "c": 7.747}, "sites": [["Cr", "1a", 0, 0, 0], ["Cr", "2r", 0, 0.5, 0.3144], ["Si", "1d", 0.5, 0, 0.5], ["B", "2s", 0.5, 0, 0.2287], ["B", "2t", 0.5, 0.5, 0.1111]], "relaxed_in": "r²SCAN", "starting_structure": "a calculated one from the Open Quantum Materials Database"}, "ground_state": {"method": "r²SCAN", "program": "our DFT code", "energy_above_hull_meV_per_atom": 36, "magnetic_order": "antiferromagnetic"}, "notes_on_the_results": {"notes": ["Within 1.5 eV of the Fermi level the density of states, per eV and atom and averaged over about 0.1 eV, is highest (0.97) at +1.20 eV. Within 1.5 eV of the Fermi level it is lowest (0.25) at +0.30 eV."]}, "run_times": {"this_property": ["Our DFT code, r²SCAN single point with density of states (16 atoms, 360 k-points, 2,178-point k-mesh for the density of states, spin-polarised): 59 s on 16 vCPUs (AMD EPYC)."]}}